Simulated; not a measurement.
{"formula": "SrAgBiSe3", "space_group": "P2_1/m", "property": "refractive index and optical absorption", "method": {"name": "r²SCAN with spin–orbit coupling, by independent particles, with the shift that would give HSE06's gap without the coupling, and without excitons, local fields or phonons", "program": "dft", "known_error": "In our tests it missed 15 measured gaps of compounds of Tl, Pb or Bi by 0.4 eV on average, mostly too low, and eight refractive indices were 4% too high."}, "notes": ["Each transition is smeared by 0.1 eV, which limits how well an onset is placed.", "The remaining notes are on the crystal's structure and ground state.", "r²SCAN+rVV10 puts Cu's and Ag's filled d levels too high, so such a compound's gap is typically 0.6 to 1.1 eV too narrow, and can close.", "With spin–orbit coupling a gap in r²SCAN+rVV10 is usually too narrow, so it needn't be nearer the real one than the gap without."], "caution": "Some of these results are doubtful; see the notes after them.", "structure": {"cell": {"a": 8.529, "b": 4.209, "c": 9.273, "beta": 103.56}, "sites": [["Ag", "2e", 0.0853, 0.25, 0.0844], ["Sr", "2e", 0.1922, 0.25, 0.746], ["Bi", "2e", 0.6749, 0.25, 0.6599], ["Se", "2e", 0.0954, 0.25, 0.3795], ["Se", "2e", 0.5682, 0.25, 0.34], ["Se", "2e", 0.7475, 0.25, 0.9915]], "relaxed_in": "r²SCAN+rVV10", "starting_structure": "a calculated one from the Alexandria database"}, "values": {"refractive_index_at_long_wavelengths": 3.16, "electronic_permittivity": 10.0, "refractive_index_at_589_nm": 3.93, "refractive_index_at_589_nm_by_polarisation": {"at 5° from a": 3.79, "nearly perpendicular to the ab plane": 3.95, "along b": 4.05}, "birefringence_at_long_wavelengths": 0.145, "birefringence_at_589_nm": 0.258, "abbe_number": null, "onset_of_direct_absorption_at_1_per_μm_eV": 1.38, "onset_above_band_gap_eV": 0.39, "onset_of_direct_absorption_at_10_per_μm_eV": 2.05, "direct_absorption_at_589_nm_per_μm": 13, "efficiency_of_an_ideal_solar_cell_0.5_μm_thick_by_direct_absorption_percent": 22.0}, "ground_state": {"method": "r²SCAN+rVV10", "program": "dft", "energy_above_hull_meV_per_atom": 31, "magnetic_order": "none"}, "notes_on_the_results": {"notes": ["Every transition is moved up by 0.38 eV, which without the coupling would make the least direct gap 1.66 eV, as in HSE06. The coupling narrows r²SCAN's least direct gap by 0.60 eV, to 0.68 eV, which the shift makes 1.06 eV. It narrows r²SCAN's band gap by 0.61 eV, and the same change turns the 1.59 eV in HSE06 into 0.98 eV.", "Direct absorption that is under 1 per μm, but can still matter in a thick piece, begins at the least direct gap of 1.06 eV.", "Some polarisation reaches 1 per μm at 1.33 eV, and at 1.47 eV all of them do, a spread of 0.14 eV. The first polarisation lies along b and the last at 47° from c, 90° apart.", "Up to 8 eV, the mean ε₂, smoothed by 0.1 eV, has peaks of 11 at 2.8 eV and 11 at 4.0 eV.", "Light of 589 nm lies above the direct gap, so the index there is the real part of a complex one, which we haven't tested and which can change fast with the wavelength. The mean index rises by 0.1833 from 656 to 486 nm, for an Abbe number of 16.0, which doesn't count, since the crystal absorbs at or near those wavelengths.", "Sunlight (AM1.5G) offers 49.1 mA/cm² above the band gap of 0.98 eV, of which a film 500 nm thick on a mirror, with no reflection at its front, absorbs 34.9 by direct transitions. With only the radiative loss of a perfect absorber with that gap, a film's efficiency would be 22.0%.", "Without the coupling, by the same functional and shift, absorption would reach 1 per μm at 2.17 eV, which is 0.58 eV above its band gap of 1.59 eV; the spread between polarisations would be 0.35 eV; at 589 nm the absorption would be 0.97 per μm and the index 3.51; a film's efficiency would be 16.9%."]}, "run_times": {"this_property": ["r²SCAN single point, 2 runs (12 atoms): 12 s (30 k-points) and 27 s (120 k-points) on 4 vCPUs (AMD EPYC).", "r²SCAN single point with band energies (12 atoms, 30 k-points, bands at 89 k-points): 13 s on 16 vCPUs (AMD EPYC).", "r²SCAN single point with band energies (12 atoms, 30 k-points, bands at 20 k-points): 19 s on 4 vCPUs (AMD EPYC).", "HSE06 single point with band energies (12 atoms, 48 k-points, bands at 2 k-points): 33 s on 16 vCPUs (AMD EPYC).", "r²SCAN+SOC single point with band energies (12 atoms, 30 k-points, with a search for the band edges over many further k-points): 18 s on 16 vCPUs (AMD EPYC).", "r²SCAN+SOC single point with independent-particle optics (12 atoms, 96 k-points, 768-point k-mesh for the optics, 322 bands): 9.8 min on 16 vCPUs (AMD EPYC).", "r²SCAN single point with independent-particle optics (12 atoms, 96 k-points, 768-point k-mesh for the optics, 161 bands): 59 s on 16 vCPUs (AMD EPYC).", "r²SCAN single point with independent-particle optics (12 atoms, 48 k-points, 161 bands, k·p interpolation between the k-points): 1.9 min on 4 vCPUs (AMD EPYC).", "Together these used 3.4 vCPU-hours."]}}